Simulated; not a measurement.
{"material": "β-Al₁.₂₅Ga₀.₇₅O₃/β-Al₀.₇₅Ga₁.₂₅O₃ on β-Al₀.₇₅Ga₁.₂₅O₃(001)", "family": "junctions of β-Ga₂O₃'s alloys", "design": {"substrate": "beta-Al0.75Ga1.25O3", "face": "001", "first": "beta-Al1.25Ga0.75O3", "second": "beta-Al0.75Ga1.25O3"}, "junction": "β-Al₁.₂₅Ga₀.₇₅O₃/β-Al₀.₇₅Ga₁.₂₅O₃ on β-Al₀.₇₅Ga₁.₂₅O₃(001)", "structure": "β-gallia", "substrate": "β-Al₀.₇₅Ga₁.₂₅O₃", "face": "(001)", "method": {"program": "dft", "version": "0.2.0 for most permittivities and relaxations of superlattices", "settings": "PAW at 520 eV. Each layer is relaxed in r²SCAN as a strained bulk crystal. Its band edges are those of a dielectric-dependent hybrid, which is PBE0 with its share of exact exchange set once to the inverse of the layer's electronic permittivity in r²SCAN. r²SCAN adds the shifts from a finer k-mesh and from spin–orbit coupling. The potentials at the atoms of an r²SCAN superlattice line up the two layers, whose middles are held while the interfaces relax, and the barriers are the mean of its two interfaces'."}, "check_against_measurements": {"summary": "The barrier for electrons was compared with 10 measured junctions of β-(Al,Ga)₂O₃ on β-Ga₂O₃ (Bhuiyan et al., 2020, 2021 and 2023; Wakabayashi et al., 2018), each a valence offset from photoemission plus measured gaps, with up to 52% Al, which was rounded to eighths. Its mean error was 0.07 eV in a value and 0.12 eV in a change between two junctions, but nine of the ten come from one laboratory and are uncertain by 0.15 to 0.2 eV, and four are on (100), which isn't offered here since its calculated value depends by up to 0.2 eV on where the alloy's cell is cut. The barrier for holes, on which the type of alignment rests, failed its check, and the face's effect, alloys with In or more Al, other substrates and the gaps are unchecked.", "properties": {"barrier for electrons": {"bar": "met", "least_change_taken_as_resolved": "0.2 eV"}}, "failed": {"barrier for holes": "an error in a change of 0.133 eV, against a bar of 0.06 and 0.125 for predicting no change"}}, "warnings": "An alloy is one small ordered cell, the interfaces are undoped, and the atoms don't vibrate. Whether a layer could be grown, or would relax its strain, separate or take another structure, is untested.", "definitions": "The barrier for electrons is the second layer's conduction edge less the first's, and that for holes is the first's valence edge less the second's. Of the four methods, the last is the result, and the only one that the check against measurements speaks of. The substrate only sets the lattice in the plane. Strain is positive under tension, against a lattice that in an alloy is interpolated linearly between calculated ones.", "barriers_from_the_first_layer_into_the_second_eV": {"r²SCAN": {"electrons": -0.442, "holes": 0.01}, "HSE06": {"electrons": -0.414, "holes": -0.022}, "dielectric-dependent hybrid": {"electrons": -0.481, "holes": -0.152}, "that hybrid with spin–orbit coupling": {"electrons": -0.481, "holes": -0.152}}, "calculated_alignment": "straddling (type I)", "layers": [{"material": "β-Al₁.₂₅Ga₀.₇₅O₃", "is_an_ordered_model_of_an_alloy": true, "strains_along_the_cell_vectors_in_the_plane_percent": [0.93, 1.12], "principal_strains_in_the_plane_percent": [0.93, 1.12], "strain_along_the_growth_percent": -0.62, "mean_bonds_A": {"Al–O": 1.941, "Al–O in tetrahedra": 1.789, "Ga–O in tetrahedra": 1.842}, "electronic_permittivity_r2scan": 3.26, "share_of_exact_exchange": 0.307, "orbitals_of_the_edges_r2scan": {"valence": {"O 2p": 0.98, "Al 3p": 0.006, "Ga 4p": 0.006}, "conduction": {"O 2s": 0.307, "O 2p": 0.063, "Al 3s": 0.241, "Ga 4s": 0.379, "Ga 4p": 0.006}}, "gap_eV": {"r²SCAN": 4.089, "HSE06": 5.226, "dielectric-dependent hybrid": 6.57, "that hybrid with spin–orbit coupling": 6.57}, "structure_before_relaxing_A": {"symbols": ["O", "O", "O", "O", "O", "O", "O", "O", "O", "O", "O", "O", "Al", "Al", "Al", "Al", "Al", "Ga", "Ga", "Ga"], "cell": [[12.086, 0.0, 0.0], [0.0, 2.991, 0.0], [-1.364242, 0.0, 5.488405]], "positions": [[1.844123, 0.0, 0.603725], [7.887123, 1.4955, 0.603725], [5.644046, 0.0, 1.41052], [11.687046, 1.4955, 1.41052], [9.398948, 0.0, 2.398433], [3.355948, 1.4955, 2.398433], [1.32281, 0.0, 3.089972], [7.36581, 1.4955, 3.089972], [5.077712, 0.0, 4.077885], [-0.965288, 1.4955, 4.077885], [8.877634, 0.0, 4.884681], [2.834634, 1.4955, 4.884681], [7.548388, 0.0, 1.723359], [1.505388, 1.4955, 1.723359], [3.17337, 0.0, 3.765046], [9.21637, 1.4955, 3.765046], [10.71859, 0.0, 1.125123], [4.67559, 1.4955, 1.125123], [0.003167, 0.0, 4.363282], [6.046167, 1.4955, 4.363282]]}, "structure_after_relaxing_A": {"symbols": ["O", "O", "O", "O", "O", "O", "O", "O", "O", "O", "O", "O", "Al", "Al", "Al", "Al", "Al", "Ga", "Ga", "Ga"], "cell": [[12.086, 0.0, 0.0], [0.0, 2.991, 0.0], [-1.412241, 0.0, 5.487473]], "positions": [[1.767658, 0.0, 0.646979], [7.85606, 1.4955, 0.631714], [5.710973, 0.0, 1.435951], [11.660725, 1.4955, 1.411748], [9.389708, 0.0, 2.365481], [3.287113, 1.4955, 2.391226], [1.311007, 0.0, 3.083172], [7.400501, 1.4955, 3.0996], [4.974552, 0.0, 4.048538], [-1.055127, 1.4955, 4.050866], [8.917464, 0.0, 4.897918], [2.815508, 1.4955, 4.849181], [7.563445, 0.0, 1.738451], [1.443262, 1.4955, 1.739978], [3.134505, 0.0, 3.73707], [9.202101, 1.4955, 3.767019], [10.725701, 0.0, 1.136093], [4.679729, 1.4955, 1.135692], [-0.049101, 0.0, 4.360165], [6.001807, 1.4955, 4.347882]]}}, {"material": "β-Al₀.₇₅Ga₁.₂₅O₃", "is_an_ordered_model_of_an_alloy": true, "strains_along_the_cell_vectors_in_the_plane_percent": [0.0, 0.0], "principal_strains_in_the_plane_percent": [-0.0, 0.0], "strain_along_the_growth_percent": -0.12, "mean_bonds_A": {"Al–O": 1.936, "Ga–O": 1.987, "Ga–O in tetrahedra": 1.843}, "electronic_permittivity_r2scan": 3.45, "share_of_exact_exchange": 0.29, "orbitals_of_the_edges_r2scan": {"valence": {"O 2p": 0.98, "Ga 4p": 0.008}, "conduction": {"O 2s": 0.309, "O 2p": 0.052, "Al 3s": 0.131, "Ga 4s": 0.496, "Ga 4p": 0.011}}, "gap_eV": {"r²SCAN": 3.657, "HSE06": 4.79, "dielectric-dependent hybrid": 5.936, "that hybrid with spin–orbit coupling": 5.937}, "structure_before_relaxing_A": {"symbols": ["O", "O", "O", "O", "O", "O", "O", "O", "O", "O", "O", "O", "Al", "Al", "Al", "Ga", "Ga", "Ga", "Ga", "Ga"], "cell": [[12.086, 0.0, 0.0], [0.0, 2.991, 0.0], [-1.378429, 0.0, 5.569971]], "positions": [[1.842563, 0.0, 0.612697], [7.885563, 1.4955, 0.612697], [5.6404, 0.0, 1.431483], [11.6834, 1.4955, 1.431483], [9.392749, 0.0, 2.434077], [3.349749, 1.4955, 2.434077], [1.314823, 0.0, 3.135894], [7.357823, 1.4955, 3.135894], [5.067172, 0.0, 4.138489], [-0.975828, 1.4955, 4.138489], [8.865009, 0.0, 4.957274], [2.822009, 1.4955, 4.957274], [7.543933, 0.0, 1.748971], [1.500933, 1.4955, 1.748971], [3.163638, 0.0, 3.821], [9.206638, 1.4955, 3.821], [10.715682, 0.0, 1.141844], [4.672682, 1.4955, 1.141844], [-0.008111, 0.0, 4.428127], [6.034889, 1.4955, 4.428127]]}, "structure_after_relaxing_A": {"symbols": ["O", "O", "O", "O", "O", "O", "O", "O", "O", "O", "O", "O", "Al", "Al", "Al", "Ga", "Ga", "Ga", "Ga", "Ga"], "cell": [[12.086, 0.0, 0.0], [0.0, 2.991, 0.0], [-1.407807, 0.0, 5.5634]], "positions": [[1.835889, -0.0, 0.670861], [7.821627, 1.4955, 0.634397], [5.668664, 0.0, 1.426288], [11.758487, 1.4955, 1.457143], [9.334858, -0.0, 2.393443], [3.313077, 1.4955, 2.437972], [1.347938, 0.0, 3.127194], [7.315649, 1.4955, 3.090827], [4.972767, -0.0, 4.112704], [-0.989107, 1.4955, 4.137924], [8.827507, -0.0, 4.968665], [2.811166, 1.4955, 4.903993], [7.50264, 0.0, 1.741779], [1.508095, 1.4955, 1.780607], [3.153061, 0.0, 3.79119], [9.191885, 1.4955, 3.804368], [10.735992, 0.0, 1.164483], [4.650844, 1.4955, 1.124134], [0.026478, 0.0, 4.449962], [5.99441, 1.4955, 4.41607]]}}], "superlattice": {"thicknesses_A": {"β-Al₀.₇₅Ga₁.₂₅O₃": 13.9, "β-Al₁.₂₅Ga₀.₇₅O₃": 13.7}, "atoms_held": [1, 4, 7, 10, 13, 16, 19, 21, 23, 25, 26, 28, 31, 34, 37, 39, 41, 44, 46, 48, 51, 53, 54, 56, 58, 60, 63, 66, 69, 72, 75, 78, 80, 82, 85, 88, 91, 93, 95, 98], "structure_before_relaxing_A": {"symbols": ["O", "O", "O", "O", "O", "O", "O", "O", "O", "O", "O", "O", "O", "O", "O", "O", "O", "O", "O", "O", "O", "O", "O", "O", "O", "O", "O", "O", "O", "O", "Al", "Al", "Al", "Al", "Al", "Al", "Al", "Al", "Ga", "Ga", "Ga", "Ga", "Ga", "Ga", "Ga", "Ga", "Ga", "Ga", "Ga", "Ga", "O", "O", "O", "O", "O", "O", "O", "O", "O", "O", "O", "O", "O", "O", "O", "O", "O", "O", "O", "O", "O", "O", "O", "O", "O", "O", "O", "O", "O", "O", "Al", "Al", "Al", "Al", "Al", "Al", "Al", "Al", "Al", "Al", "Al", "Al", "Ga", "Ga", "Ga", "Ga", "Ga", "Ga", "Ga", "Ga"], "cell": [[12.086, 0.0, 0.0], [0.0, 2.991, 0.0], [5.03588, 0.0, 27.627182]], "positions": [[1.835889, 0.0, 0.670861], [12.514082, 0.0, 6.234261], [11.106275, 0.0, 11.797661], [7.821627, 1.4955, 0.634397], [6.41382, 1.4955, 6.197797], [5.006013, 1.4955, 11.761197], [5.668664, 0.0, 1.426288], [4.260857, 0.0, 6.989688], [2.85305, 0.0, 12.553088], [11.758487, 1.4955, 1.457143], [10.35068, 1.4955, 7.020543], [8.942873, 1.4955, 12.583943], [9.334858, 0.0, 2.393443], [7.927051, 0.0, 7.956843], [6.519244, 0.0, 13.520243], [3.313077, 1.4955, 2.437972], [1.90527, 1.4955, 8.001372], [12.583463, 1.4955, 13.564772], [1.347938, 0.0, 3.127194], [12.026131, 0.0, 8.690594], [7.315649, 1.4955, 3.090827], [5.907842, 1.4955, 8.654227], [4.972767, 0.0, 4.112704], [3.56496, 0.0, 9.676104], [11.096893, 1.4955, 4.137924], [9.689086, 1.4955, 9.701324], [8.827507, 0.0, 4.968665], [7.4197, 0.0, 10.532065], [2.811166, 1.4955, 4.903993], [13.489359, 1.4955, 10.467393], [7.50264, 0.0, 1.741779], [6.094833, 0.0, 7.305179], [4.687026, 0.0, 12.868579], [1.508095, 1.4955, 1.780607], [12.186288, 1.4955, 7.344007], [10.778481, 1.4955, 12.907407], [3.153061, 0.0, 3.79119], [1.745254, 0.0, 9.35459], [9.191885, 1.4955, 3.804368], [7.784078, 1.4955, 9.367768], [10.735992, 0.0, 1.164483], [9.328185, 0.0, 6.727883], [7.920378, 0.0, 12.291283], [4.650844, 1.4955, 1.124134], [3.243037, 1.4955, 6.687534], [13.92123, 1.4955, 12.250934], [12.112478, 0.0, 4.449962], [10.704671, 0.0, 10.013362], [5.99441, 1.4955, 4.41607], [4.586603, 1.4955, 9.97947], [9.62802, 0.0, 17.299216], [8.215779, 0.0, 22.786689], [3.630422, 1.4955, 17.283951], [14.304181, 1.4955, 22.771424], [13.571335, 0.0, 18.088188], [12.159094, 0.0, 23.575661], [7.435087, 1.4955, 18.063985], [6.022846, 1.4955, 23.551458], [5.16407, 0.0, 19.017718], [15.837829, 0.0, 24.505191], [11.147475, 1.4955, 19.043463], [9.735234, 1.4955, 24.530936], [10.58361, 0.0, 14.247936], [9.171369, 0.0, 19.735409], [7.759128, 0.0, 25.222882], [4.587104, 1.4955, 14.264364], [15.260863, 1.4955, 19.751837], [13.848622, 1.4955, 25.23931], [14.247155, 0.0, 15.213302], [12.834914, 0.0, 20.700775], [11.422673, 0.0, 26.188248], [8.217476, 1.4955, 15.21563], [6.805235, 1.4955, 20.703103], [5.392994, 1.4955, 26.190576], [6.104067, 0.0, 16.062682], [4.691826, 0.0, 21.550155], [15.365585, 0.0, 27.037628], [12.088111, 1.4955, 16.013945], [10.67587, 1.4955, 21.501418], [9.263629, 1.4955, 26.988891], [15.423807, 0.0, 18.390688], [14.011566, 0.0, 23.878161], [9.303624, 1.4955, 18.392215], [7.891383, 1.4955, 23.879688], [12.407108, 0.0, 14.901834], [10.994867, 0.0, 20.389307], [9.582626, 0.0, 25.87678], [6.388704, 1.4955, 14.931783], [4.976463, 1.4955, 20.419256], [15.650222, 1.4955, 25.906729], [6.500063, 0.0, 17.78833], [5.087822, 0.0, 23.275803], [12.540091, 1.4955, 17.787929], [11.12785, 1.4955, 23.275402], [9.223502, 0.0, 15.524929], [7.811261, 0.0, 21.012402], [6.39902, 0.0, 26.499875], [3.18841, 1.4955, 15.512646], [13.862169, 1.4955, 21.000119], [12.449928, 1.4955, 26.487592]]}, "structure_after_relaxing_A": {"symbols": ["O", "O", "O", "O", "O", "O", "O", "O", "O", "O", "O", "O", "O", "O", "O", "O", "O", "O", "O", "O", "O", "O", "O", "O", "O", "O", "O", "O", "O", "O", "Al", "Al", "Al", "Al", "Al", "Al", "Al", "Al", "Ga", "Ga", "Ga", "Ga", "Ga", "Ga", "Ga", "Ga", "Ga", "Ga", "Ga", "Ga", "O", "O", "O", "O", "O", "O", "O", "O", "O", "O", "O", "O", "O", "O", "O", "O", "O", "O", "O", "O", "O", "O", "O", "O", "O", "O", "O", "O", "O", "O", "Al", "Al", "Al", "Al", "Al", "Al", "Al", "Al", "Al", "Al", "Al", "Al", "Ga", "Ga", "Ga", "Ga", "Ga", "Ga", "Ga", "Ga"], "cell": [[12.086, 0.0, 0.0], [0.0, 2.991, 0.0], [5.03588, 0.0, 27.627182]], "positions": [[1.818387, 0.0, 0.676594], [12.514082, 0.0, 6.234261], [11.105548, 0.0, 11.788214], [7.837916, 1.4955, 0.64527], [6.41382, 1.4955, 6.197797], [5.023262, 1.4955, 11.769597], [5.677682, 0.0, 1.435799], [4.260857, 0.0, 6.989688], [2.878689, 0.0, 12.566164], [11.74611, 1.4955, 1.46273], [10.35068, 1.4955, 7.020543], [8.93635, 1.4955, 12.565789], [9.340054, 0.0, 2.389569], [7.927051, 0.0, 7.956843], [6.523274, 0.0, 13.565847], [3.308703, 1.4955, 2.440535], [1.90527, 1.4955, 8.001372], [12.581053, 1.4955, 13.548468], [1.346143, 0.0, 3.130878], [12.026131, 0.0, 8.690594], [7.320165, 1.4955, 3.096316], [5.907842, 1.4955, 8.654227], [4.972526, 0.0, 4.111695], [3.56496, 0.0, 9.676104], [11.097632, 1.4955, 4.144561], [9.689086, 1.4955, 9.701324], [8.827507, 0.0, 4.968665], [7.414397, 0.0, 10.534392], [2.811166, 1.4955, 4.903993], [13.498872, 1.4955, 10.472542], [7.510287, 0.0, 1.753599], [6.094833, 0.0, 7.305179], [4.721235, 0.0, 12.883022], [1.49526, 1.4955, 1.785668], [12.186288, 1.4955, 7.344007], [10.771316, 1.4955, 12.888814], [3.150653, 0.0, 3.791826], [1.745254, 0.0, 9.35459], [9.199049, 1.4955, 3.803178], [7.784078, 1.4955, 9.367768], [10.728324, -0.0, 1.13636], [9.328185, 0.0, 6.727883], [7.899751, 0.0, 12.302478], [4.656462, 1.4955, 1.141492], [3.243037, 1.4955, 6.687534], [13.940109, 1.4955, 12.253474], [12.112478, 0.0, 4.449962], [10.701063, 0.0, 10.007839], [5.99441, 1.4955, 4.41607], [4.589991, 1.4955, 9.984719], [9.620437, -0.0, 17.28911], [8.215779, 0.0, 22.786689], [3.627923, 1.4955, 17.284168], [14.304181, 1.4955, 22.771424], [13.571335, 0.0, 18.088188], [12.156028, 0.0, 23.570399], [7.435087, 1.4955, 18.063985], [6.019119, 1.4955, 23.558247], [5.16407, 0.0, 19.017718], [15.839586, -0.0, 24.498981], [11.147475, 1.4955, 19.043463], [9.735626, 1.4955, 24.532641], [10.604708, 0.0, 14.239819], [9.171369, 0.0, 19.735409], [7.755967, 0.0, 25.229031], [4.562026, 1.4955, 14.253671], [15.260863, 1.4955, 19.751837], [13.842104, 1.4955, 25.226533], [14.247162, 0.0, 15.210986], [12.834914, 0.0, 20.700775], [11.426948, 0.0, 26.188654], [8.209271, 1.4955, 15.192204], [6.805235, 1.4955, 20.703103], [5.39632, 1.4955, 26.222025], [6.089027, 0.0, 16.073436], [4.691826, 0.0, 21.550155], [15.337673, -0.0, 26.983238], [12.095562, 1.4955, 16.01114], [10.67587, 1.4955, 21.501418], [9.259855, 1.4955, 26.988892], [15.423807, 0.0, 18.390688], [14.000932, -0.0, 23.87549], [9.303624, 1.4955, 18.392215], [7.890553, 1.4955, 23.88557], [12.416303, 0.0, 14.901458], [10.994867, 0.0, 20.389307], [9.58517, 0.0, 25.880277], [6.364019, 1.4955, 14.943064], [4.976463, 1.4955, 20.419256], [15.655774, 1.4955, 25.87605], [6.500528, 0.0, 17.793459], [5.087822, 0.0, 23.275803], [12.540814, 1.4955, 17.786675], [11.12785, 1.4955, 23.275402], [9.226099, 0.0, 15.505654], [7.811261, 0.0, 21.012402], [6.413659, -0.0, 26.532611], [3.18108, 1.4955, 15.513576], [13.862169, 1.4955, 21.000119], [12.454601, 1.4955, 26.494759]]}}, "run_times": ["r²SCAN relaxation of a strained layer in the DFT code, 2 runs (20 atoms): 31 to 55 s each on 16 vCPUs (AMD EPYC, Intel Xeon).", "r²SCAN bands and permittivity of a strained layer in the DFT code, 2 runs (20 atoms): 77 to 80 s each on 16 vCPUs (AMD EPYC).", "r²SCAN, HSE06, dielectric-dependent hybrid and spin–orbit levels of a strained layer in the DFT code, 2 runs (20 atoms): 60 to 105 s each on 16 vCPUs (AMD EPYC, Intel Xeon).", "r²SCAN relaxation of the superlattice (100 atoms): 124 s on 16 vCPUs (Intel Xeon)."]}